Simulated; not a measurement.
{"formula": "Ca2AgFeO3Se", "space_group": "P4/nmm", "property": "altermagnetism and spin splitting", "method": {"name": "r²SCAN", "program": "dft", "known_error": "Its classing of a given order agreed with a second analysis for all 137 antiferromagnets in our tests, so it is as sure as the calculated order and structure."}, "notes": ["In the calculated order, spins are opposed in all of the Fe–Fe pairs at 3.88 Å and in none at 5.48 Å. The real crystal's pattern can be another.", "The remaining notes are on the crystal's structure and ground state.", "r²SCAN can choose the wrong magnetic order, or give one to a crystal that really has none."], "caution": "The crystal's structure or ground state is in some doubt; see the notes after the results.", "values": {"is_altermagnet": false, "largest_spin_moment_within_a_sphere_μB": 3.61}, "structure": {"origin_choice": 2, "cell": {"a": 3.877, "c": 16.014}, "sites": [["Ag", "2a", 0.75, 0.25, 0], ["Ca", "2c", 0.25, 0.25, 0.2136], ["Ca", "2c", 0.25, 0.25, 0.4191], ["Fe", "2c", 0.25, 0.25, 0.6747], ["O", "2c", 0.25, 0.25, 0.5577], ["O", "4f", 0.75, 0.25, 0.3053], ["Se", "2c", 0.25, 0.25, 0.8755]], "relaxed_in": "r²SCAN", "starting_structure": "a calculated one from the Open Quantum Materials Database"}, "ground_state": {"method": "r²SCAN", "program": "dft", "energy_above_hull_meV_per_atom": 26, "magnetic_order": "antiferromagnetic"}, "notes_on_the_results": {"notes": ["It isn't an altermagnet, since a translation takes one spin's atoms to the other's, which makes the two spins' bands the same at every k-point. None of the orders that were searched is one.", "The remaining notes are on the crystal's structure and ground state.", "Without a U, the gap in r²SCAN of a compound with moments on an open d shell can be several times too narrow."]}}